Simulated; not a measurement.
{"formula": "C16H13FO2S", "space_group": "P-1", "property": "orbital make-up of the electronic states", "method": {"name": "r²SCAN+rVV10, with Löwdin's projections of the states", "program": "our DFT code", "known_error": "In our tests on 61 crystals, our DFT code and VASP agreed within 0.05 eV on a centre and 1 point on a share nine times in ten, but another choice of orbitals often changes a share by 10 to 60% of itself, and typically moves a centre by 0.1 eV, or by 0.3 for an early metal's d and 0.7 for a metal's p."}, "notes": ["Our DFT code projects the states on free atoms' orbitals, made orthogonal by Löwdin's method, and our own script averages over energy, so counts and shares are approximate.", "A shell's centre is the mean energy of the middle 80% of its filled states, over all its element's atoms, and its marks are the means around their 10% and 90% points. Its count includes its share of the bonds, so a formally empty shell has one too.", "Energies are from the valence-band top, and states are counted down to −12 eV. A shell may have gaps between its marks, so its centre is a mean and needn't be a level. Weight in a distant band can pull a mark far out, and the centre too.", "The shares of the highest filled and the lowest empty state are means over any states that are degenerate with them. Those within 0.3 eV can differ, since a flatter band nearby can outweigh that state.", "The rest of the states lies in shells that aren't named, such as most elements' outer s, or in no orbital, as between the atoms.", "The remaining notes are on the crystal's structure and ground state.", "In a crystal of molecules, the gap in r²SCAN+rVV10 was typically 35 to 45% narrower than by G₀W₀ in our tests."], "caution": "Some of these results are doubtful; see the notes after them.", "structure": {"cell": {"a": 7.789, "b": 7.96, "c": 11.178, "alpha": 79.55, "beta": 83.98, "gamma": 68.35}, "sites": [["C", "2i", 0.0077, 0.2216, 0.0127], ["C", "2i", 0.022, 0.2026, 0.7891], ["C", "2i", 0.0448, 0.1888, 0.3333], ["C", "2i", 0.0415, 0.7275, 0.3276], ["C", "2i", 0.0636, 0.7069, 0.1129], ["C", "2i", 0.1946, 0.5655, 0.3493], ["C", "2i", 0.2168, 0.5447, 0.135], ["C", "2i", 0.252, 0.5657, 0.5737], ["C", "2i", 0.2613, 0.4908, 0.4705], ["C", "2i", 0.282, 0.4743, 0.2508], ["C", "2i", 0.3409, 0.4182, 0.6674], ["C", "2i", 0.3764, 0.4023, 0.7897], ["C", "2i", 0.4006, 0.2609, 0.6118], ["C", "2i", 0.4708, 0.9285, 0.208], ["C", "2i", 0.4708, 0.2279, 0.8472], ["C", "2i", 0.4934, 0.0869, 0.6704], ["H", "2i", 0.0183, 0.2974, 0.2551], ["H", "2i", 0.0333, 0.2028, 0.5975], ["H", "2i", 0.059, 0.3172, 0.043], ["H", "2i", 0.1014, 0.7944, 0.9213], ["H", "2i", 0.105, 0.0541, 0.3053], ["H", "2i", 0.1208, 0.0897, 0.0162], ["H", "2i", 0.1352, 0.2051, 0.3948], ["H", "2i", 0.1424, 0.0779, 0.8024], ["H", "2i", 0.2876, 0.4734, 0.0598], ["H", "2i", 0.3377, 0.5197, 0.836], ["H", "2i", 0.4037, 0.3511, 0.2661], ["H", "2i", 0.4001, 0.0601, 0.1549], ["H", "2i", 0.4687, 0.0318, 0.3747], ["O", "2i", 0.2871, 0.8202, 0.6786], ["O", "2i", 0.3509, 0.3047, 0.4931], ["S", "2i", 0.1714, 0.8, 0.5872], ["F", "2i", 0.4886, 0.7932, 0.0346]], "relaxed_in": "r²SCAN+rVV10", "starting_structure": "a measured one from the Crystallography Open Database"}, "values": {"filled_shells": {"C 2p": {"electrons_per_atom": 2.8, "centre_eV": -5.09, "lower_mark_eV": -9.6, "upper_mark_eV": -1.2}, "H 1s": {"electrons_per_atom": 0.7, "centre_eV": -5.86, "lower_mark_eV": -10.2, "upper_mark_eV": -3.4}, "O 2p": {"electrons_per_atom": 4.5, "centre_eV": -4.28, "lower_mark_eV": -8.7, "upper_mark_eV": -0.8}, "S 3p": {"electrons_per_atom": 2.8, "centre_eV": -5.26, "lower_mark_eV": -9.1, "upper_mark_eV": -1.1}, "F 2p": {"electrons_per_atom": 5.3, "centre_eV": -6.16, "lower_mark_eV": -9.2, "upper_mark_eV": -3.5}}, "shares_within_0.3_eV_of_the_valence_band_top_percent": {"C 2p": 80, "O 2p": 10, "S 3p": 5, "H 1s": 2, "F 2p": 1, "the rest": 3}, "shares_within_0.3_eV_of_the_conduction_band_bottom_percent": {"C 2p": 87, "O 2p": 5, "H 1s": 2, "S 3p": 1, "the rest": 4}, "shares_of_the_highest_filled_state_percent": {"C 2p": 79, "O 2p": 10, "S 3p": 6, "H 1s": 2, "the rest": 3}, "shares_of_the_lowest_empty_state_percent": {"C 2p": 87, "O 2p": 5, "S 3p": 2, "H 1s": 2, "the rest": 4}}, "ground_state": {"method": "r²SCAN+rVV10", "program": "our DFT code", "energy_above_hull_meV_per_atom": 227, "magnetic_order": "none"}, "notes_on_the_results": {"notes": ["What a shell has below the lowest energy that is counted, as in the 2s bands of N, O and F, is left out, so its count can be short. That limit may run through a band here, so the marks and centres of H 1s may depend on it.", "The remaining notes are on the crystal's structure and ground state.", "Its volume ends 5% smaller than in the measured structure from which it began. The calculation leaves out thermal and zero-point expansion."]}, "run_times": {"this_property": ["Our DFT code, r²SCAN+rVV10 single point with density of states (66 atoms, 48 k-points, 320-point k-mesh for the density of states): 2.2 min on 16 vCPUs (AMD EPYC)."]}}